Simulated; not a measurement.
{"step": "Mo(PhEt)2* → Mo(PhEt)* + PhEt*", "abbreviations": {"PhEt": "ethylbenzene, C8H10"}, "face": "Mo(321)", "about": "Part of a network of reactions for the thermal atomic layer deposition of Mo on itself. The slab was cut from the crystal at rev-vdW-DF2's lattice (a = 3.149 Å), and is 8.2 Å thick, with its lowest 45% of atoms held. It has narrow (110) terraces, between close-packed steps. In rev-vdW-DF2's tests of this slab with Cl, CO and an adatom, a finer k-mesh than the energies' moved an energy of adsorption by up to 0.02 eV (0.9%), a wider cell (where the site was the same) by 0.010 eV (0.5%), and more held layers by 0.007 eV (0.4%), where the percentages are of those energies' mean size.", "method": "Plane-wave PAW DFT in our DFT code. rev-vdW-DF2 made the structures and vibrations, from starts that learned potentials proposed, and r²SCAN+rVV10, optB88-vdW and RPBE are single points on those structures. optB88-vdW is close kin to rev-vdW-DF2, so their agreement shows little, and RPBE has no dispersion, so it binds large fragments too weakly. A star marks what is adsorbed. Each fragment is alone in its cell on a clean face, where a film that grows is crowded and rough. Energies are electronic, with no zero-point energy unless they say so. The slab is Mo99, with its lowest 45 atoms held, in a cell of 1.67 nm² by 27.5 Å, with a dipole correction. Its k-mesh is 2×2 shifted for structures and 2×2 shifted for energies, which are extrapolated from a Gaussian smearing of 0.2 eV. Each energy had a search for lower electronic states. rev-vdW-DF2's also tested for a magnet, and the other methods have spin only where it found one. Wavenumbers are with the slab held still, so by the reduced mass the stretch of a bond to one of its atoms is too low, by up to about half where that atom is much the lighter. Reactants and products are each at their lowest found, and apart, from runs that aren't among those timed here. For a metal complex that any cycle doses, a whole silane, H2, O2, O3 and N2O, that is only among the forms in which it lands from the gas. Free molecules and solids were relaxed in rev-vdW-DF2 too, in cells and meshes of their own, and each method has one cutoff for them and the slab. Atoms count as bonded within 1.22 times the sum of their covalent radii plus 0.1 Å, and hollows of different stacking aren't told apart.", "search": "The learned potential PET-MAD began 32 scans, and refined the lowest, which it also tried at 24 other places. Another learned potential climbed from 32 copies of the lowest tops. DFT tried 4 of the lowest paths, and a lower one may exist. Moves between sites and conformers are taken to be faster than the step. One calculator jumped between all these structures, which is the likely cause of any warning on its trajectory's energy.", "known_errors": ["Against 15 barriers of small molecules on Ru, Rh, Ir and NiAl, derived from measurements (three are those of functionals that match molecular beams, one of them RPBE), the mean absolute error was 0.41 eV (46% of the mean size) in rev-vdW-DF2, 0.50 (55%) in r²SCAN+rVV10, 0.35 (39%) in optB88-vdW and 0.16 (18%) in RPBE. On average rev-vdW-DF2 put the 7 from the gas 0.56 eV (77%) too low, the 5 splittings on the surface 0.29 eV (31%) too low and the 3 recombinations 0.28 eV (22%) too high. In rev-vdW-DF2, 29 differences between them of over 0.2 eV (0.87 on average) were 58% off, and 86% had the right sign. So rev-vdW-DF2 missed our pass mark (0.2 eV and 25%, with differences under 50% off and 85% right in sign). RPBE met it. Trends between faces are barely tested. No measured case had a halogen, a precursor or a large ligand, or was on Mo or a silicide.", "In all 26 whole reactions that were checked against tabulated enthalpies (of metal halides, carbonyls and RuO₄), all four methods put the way from the gaseous precursor to the film too far uphill, by a mean 1.6 to 1.9 eV a molecule (47% to 57% of the mean size). Their spread doesn't show this error, and how it's shared among the steps is unknown.", "A random 162 steps were searched again on PET-MAD alone, about three times as hard and from another seed. In rev-vdW-DF2 its top was over 0.1 eV lower (about 14% of a typical barrier) in 24, and that much higher in 11. Only 10 of the lower ones were converged saddles that lead to the products, and those were at most 0.5 eV lower.", "As a test of the program alone, VASP made r²SCAN+rVV10 single points on the same structures for 1099 steps of smaller fragments without spin. Its barriers differed from our DFT code's by a mean 0.004 eV (0.6% of their mean size), and by at most 0.03."], "outcome": "The top is a saddle that was converged on DFT's forces, with a negative curvature along its mode. DFT relaxations from its two sides gave the structures before and after it. Those could stop at 0.05 eV/Å, so either may be a shelf and no true minimum.", "top_above_the_reactants_eV": {"rev-vdW-DF2": 0.33, "r²SCAN+rVV10": 0.38, "optB88-vdW": 0.26, "RPBE": 0.27, "range": "0.12 eV, 39% of their mean size (0.12 eV without RPBE)"}, "top_above_the_free_molecule_eV": {"rev-vdW-DF2": -5.42, "r²SCAN+rVV10": -6.0, "optB88-vdW": -5.27, "RPBE": -2.62, "range": "3.38 eV, 70% of their mean size (0.73 eV without RPBE)", "signs": "agree"}, "reaction_energy_eV": {"rev-vdW-DF2": -0.47, "r²SCAN+rVV10": -0.58, "optB88-vdW": -0.36, "RPBE": -0.09, "range": "0.49 eV, 131% of their mean size (0.22 eV without RPBE)", "signs": "agree"}, "rates": {"about": "By transition-state theory, at kT/h over the highest in free energy of the top and the two sides, with no tunnelling, diffusion or count of equivalent paths. Where two fragments meet, a constant is per site, and is to be multiplied by both coverages. The adsorbate's atoms vibrate harmonically on a rigid slab, with imaginary modes and those under 50 cm⁻¹ raised to that, which understates the entropy of what is loosely bound.", "°C": [200, 300, 400], "forward": {"rev-vdW-DF2_zero_point_change_to_the_top_eV": 0.01, "rev-vdW-DF2_prefactor_over_the_top_at_300_°C_per_s": "8.4e+12", "log10_rate_constant_per_s": {"rev-vdW-DF2": [9.3, 10.0, 10.4], "r²SCAN+rVV10": [8.8, 9.6, 10.1], "optB88-vdW": [10.0, 10.6, 10.9], "RPBE": [9.9, 10.5, 10.9], "range": [1.2, 1.0, 0.8], "range_without_RPBE": [1.2, 1.0, 0.8]}}, "backward": {"rev-vdW-DF2_zero_point_change_to_the_top_eV": 0.08, "rev-vdW-DF2_prefactor_over_the_top_at_300_°C_per_s": "6.6e+13", "log10_rate_constant_per_s": {"rev-vdW-DF2": [4.4, 6.1, 7.3], "r²SCAN+rVV10": [2.7, 4.7, 6.1], "optB88-vdW": [6.4, 7.7, 8.7], "RPBE": [9.1, 10.0, 10.6], "range": [6.4, 5.3, 4.5], "range_without_RPBE": [3.7, 3.0, 2.6]}}, "from_the_gas": {"about": "Of an ideal gas that is trapped at every collision, and then either leaves or takes this step, on 15 sites a nm².", "collisions_per_site_and_s_at_10_Pa": [4600.0, 4200.0, 3900.0], "log10_chance_per_collision": {"rev-vdW-DF2": [0.0, 0.0, 0.0], "r²SCAN+rVV10": [0.0, 0.0, 0.0], "optB88-vdW": [0.0, 0.0, 0.0], "RPBE": [0.0, 0.0, 0.0], "range": [0.0, 0.0, 0.0], "range_without_RPBE": [0.0, 0.0, 0.0]}}}, "in_rev-vdW-DF2": {"apart": {"Mo(PhEt)2*": "Mo to 6 Mo; C to 1 Mo (×4); C to 2 Mo (×5); H to 1 Mo", "Mo(PhEt)*": "Mo to 6 Mo; C to 1 Mo (×3); H to 1 Mo; C to 2 Mo (×4)", "PhEt*": "C to 1 Mo (×3); H to 1 Mo; C to 2 Mo (×4)"}, "along_the_path": {"before": {"eV_against_the_top_on_the_structures_mesh": -0.33, "parting_Mo1–C16_Å": 2.68, "bonded": "Mo to 6 Mo; C to 1 Mo (×4); C to 2 Mo (×5); H to 1 Mo"}, "top": {"eV_against_the_top_on_the_structures_mesh": 0.0, "parting_Mo1–C16_Å": 3.25, "bonded": "Mo to 6 Mo; C to 1 Mo (×5); C to 2 Mo (×4)"}, "after": {"eV_against_the_top_on_the_structures_mesh": -0.04, "parting_Mo1–C16_Å": 3.55, "bonded": "Mo to 6 Mo; C to 1 Mo (×4); C to 2 Mo (×5)"}}, "at_the_top": {"bonds_to_the_slab_Å": {"Mo1–Mo(s)": [2.48, 2.58, 2.73, 3.04, 3.04, 3.07], "C9–Mo(s)": [2.19], "C10–Mo(s)": [2.35, 2.48], "C12–Mo(s)": [2.47, 2.56], "C14–Mo(s)": [2.32], "C16–Mo(s)": [2.41], "C18–Mo(s)": [2.52, 2.66], "C30–Mo(s)": [2.28, 2.44], "C32–Mo(s)": [2.23], "C34–Mo(s)": [2.59]}, "own_bonds_Å": {"C2–C6": 1.54, "C6–C9": 1.51, "C9–C10": 1.46, "C10–C12": 1.47, "C12–C14": 1.43, "C14–C16": 1.45, "C9–C18": 1.44, "C16–C18": 1.45, "C20–C24": 1.54, "Mo1–C27": 2.32, "C24–C27": 1.51, "Mo1–C28": 2.58, "C27–C28": 1.41, "C28–C30": 1.48, "C30–C32": 1.46, "C32–C34": 1.43, "Mo1–C36": 2.27, "C27–C36": 1.44, "C34–C36": 1.45}, "bader_charge_e": -1.44, "bader_charges_e": {"Mo1": 0.33, "C2": 0.03, "C6": 0.07, "C9": -0.16, "C10": -0.27, "C12": -0.2, "C14": -0.16, "C16": -0.18, "C18": -0.18, "C20": 0.03, "C24": 0.06, "C27": -0.12, "C28": -0.12, "C30": -0.29, "C32": -0.17, "C34": -0.15, "C36": -0.2}, "work_function_eV": {"clean": 4.46, "with_it": 3.69}, "d_band_centre_of_the_bonded_atoms_when_clean_eV": -0.18, "largest_move_of_a_slab_atom_Å": 0.22, "wavenumbers_cm-1": "63i 34 57 63 72 74 98 102 106 113 127 146 161 189 203 207 214 216 232 258 275 332 342 345 382 388 427 466 474 487 541 542 558 629 631 660 675 693 707 721 727 762 775 777 804 808 824 841 876 886 909 922 931 935 946 965 982 1015 1030 1039 1040 1062 1074 1098 1111 1141 1157 1212 1226 1248 1262 1269 1290 1296 1298 1330 1347 1353 1355 1356 1359 1379 1403 1410 1419 1431 1441 1442 1449 1450 1456 2678 2895 2911 2915 2939 2941 2949 2954 2963 3006 3010 3012 3014 3022 3035 3039 3054 3076 3077 3097", "structure_Å": "Mo1 0.00 0.00 0.85; C2 -4.35 2.98 4.63; H3 -3.46 2.37 4.85; H4 -5.24 2.38 4.89; H5 -4.34 3.87 5.28; C6 -4.38 3.39 3.15; H7 -5.26 4.04 2.95; H8 -3.49 4.01 2.91; C9 -4.41 2.19 2.22; C10 -5.67 1.47 2.00; H11 -6.54 1.88 2.54; C12 -5.63 0.02 1.77; H13 -6.48 -0.58 2.10; C14 -4.39 -0.66 1.59; H15 -4.34 -1.73 1.79; C16 -3.17 0.10 1.56; H17 -2.25 -0.47 1.77; C18 -3.19 1.51 1.89; H19 -2.26 1.98 2.21; C20 0.93 2.08 4.94; H21 0.80 1.22 5.61; H22 0.48 2.96 5.42; H23 2.01 2.26 4.83; C24 0.28 1.81 3.57; H25 0.41 2.69 2.92; H26 -0.81 1.67 3.71; C27 0.87 0.59 2.91; C28 2.08 0.67 2.20; H29 2.51 1.66 2.00; C30 2.96 -0.50 1.97; H31 4.05 -0.34 2.20; C32 2.40 -1.80 2.32; H33 3.04 -2.67 2.49; C34 0.99 -1.86 2.56; H35 0.55 -2.85 2.73; C36 0.24 -0.70 2.99; H37 -0.67 -0.84 3.57; Mo(s) -0.58 -0.76 -1.55; Mo(s) 1.83 0.69 -1.48; Mo(s) -2.51 0.92 -0.61; Mo(s) -0.17 2.27 -0.67; Mo(s) 1.91 -1.43 0.18; Mo(s) -0.46 -2.92 0.00; Mo(s) -4.56 2.59 0.07; Mo(s) -6.95 1.21 0.05; Mo(s) -4.93 -0.42 -0.66; Mo(s) 4.39 -0.15 0.03"}}, "notes": ["Whatever has over nine atoms other than H is in a wider cell than the rest. Each energy is taken against its own cell's clean slab."], "doubts": ["Some of these results are doubtful; see the notes after them."], "notes_on_the_results": {"doubts": ["Mo(PhEt)2* has a ring that lies on the slab, and holds its Mo by only one carbon, so it's well on the way to splitting.", "Mo(PhEt)* has a ring that lies on the slab, and holds its Mo by only one carbon, so it's well on the way to splitting."]}, "run_times": ["a search for a fragment's poses with the learned potential PET-MAD (136 atoms): 2,212 s on 16 vCPUs (Intel Xeon).", "a search for a step's saddles with the learned potential PET-MAD (136 atoms): 2,156 s on 16 vCPUs (AMD EPYC).", "rev-vdW-DF2 search for a saddle and its ends in our DFT code, with the learned potential PET-MAD choosing the steps, 2 runs (136 atoms): 2,953 to 12,252 s each on 16 vCPUs (Intel Xeon).", "rev-vdW-DF2 relaxation of a slab in our DFT code (99 atoms): 82 s on 16 vCPUs (AMD EPYC).", "rev-vdW-DF2 single point on a slab in our DFT code, with a search for lower electronic states, 3 runs (99 to 136 atoms): 55 to 1,263 s each on 16 vCPUs (AMD EPYC, Intel Xeon).", "r²SCAN+rVV10 single point on a slab in our DFT code, with a search for lower electronic states, 2 runs (99 to 136 atoms): 239 to 454 s each on 16 vCPUs (AMD EPYC, Intel Xeon).", "optB88-vdW single point on a slab in our DFT code, with a search for lower electronic states, 2 runs (99 to 136 atoms): 105 to 132 s each on 16 vCPUs (AMD EPYC, Intel Xeon).", "RPBE single point on a slab in our DFT code, with a search for lower electronic states, 2 runs (99 to 136 atoms): 40 to 79 s each on 16 vCPUs (AMD EPYC).", "searches for saddles and their ends with a learned potential, and not DFT (136 atoms): 60 s on one shared H100.", "rev-vdW-DF2 force constants of an adsorbate by finite differences in our DFT code, 7 runs (136 atoms): 1,171 to 3,246 s each on 16 vCPUs (AMD EPYC, Intel Xeon)."]}